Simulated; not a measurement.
{"formula": "NiSbO4", "space_group": "I4_1md", "property": "Mössbauer parameters", "of": {"nucleus": "121Sb"}, "method": {"name": "r²SCAN", "program": "dft", "known_error": "In our tests its isomer shifts missed 16 measured ones by 0.5 mm/s on average, and its quadrupole couplings missed 83 measured ones of various elements, three of them Sb's, by 10% in the median."}, "notes": ["The parameters are for atoms at rest. Velocities are for the γ ray of 37.13 keV. They are calculated without the U, on the structure and in the magnetic order that r²SCAN+U gave. The coupling is eQVzz, for the ground level's tabulated quadrupole moment Q of −543 mb (Stone, IAEA, INDC(NDS)-0833, 2021).", "The hyperfine field rests on the calculated magnetic order, leaves out its orbital and dipolar parts, and isn't given as a value. At Sb in Pd₂MnSb it was 15% too large (Phys. Rev. C 13, OSTI 7362589).", "The isomer shift is against InSb, from the density at the nucleus by a straight line that is fitted to the measured shifts of 16 sites. In our tests that line put InSb itself at +0.47 mm/s, and not at zero. How well it ranks similar crystals hasn't been tested.", "Spin–orbit coupling is left out, which can move the gradients at and beside Sb. In our tests it moved some heavy elements' by next to nothing, and Bi's in Bi₂Se₃ by over half.", "The gradients are those of the magnetic state, whose order, uneven filling of the orbitals or slight distortion can give a site a gradient or an asymmetry that the structure's symmetry forbids.", "The remaining notes are on the crystal's structure and ground state.", "r²SCAN+U can choose the wrong magnetic order, or give one to a crystal that really has none."], "caution": "The crystal's structure or ground state is in some doubt; see the notes after the results.", "structure": {"cell": {"a": 6.504, "c": 6.024}, "sites": [["Ni", "4a", 0, 0, 0], ["Sb", "4a", 0, 0, 0.4928], ["O", "8b", 0, 0.1923, 0.7471], ["O", "8b", 0, 0.1922, 0.2408]], "relaxed_in": "r²SCAN+U (U = 2.4 eV on Ni)", "starting_structure": "a calculated one, made by putting other elements into a structure from the Materials Project or the Crystallography Open Database and relaxing it with the learned potential PET-OMat"}, "values": {"sites": {"Sb": {"isomer_shift_mm_per_s": 7.9, "quadrupole_coupling_mm_per_s": 3.36, "Vzz_1e21_V_per_m2": -7.66, "asymmetry": 0.63, "Vzz_axis": "along c", "contact_hyperfine_field_T": null}}}, "ground_state": {"method": "r²SCAN+U", "program": "dft", "energy_above_hull_meV_per_atom": 67, "magnetic_order": "ferromagnetic"}, "notes_on_the_results": {"notes": ["At Sb the calculation gives a contact hyperfine field of +8.3 T, counted as positive along the crystal's net spin moment.", "By Löwdin's projections, Sb's valence shell holds 0.99 s and 1.74 p electrons, of which the p orbital along the axis of Vzz holds 0.58 electrons, and the two across it 0.58 each on average. These counts move charge from anions to cations, so they compare only between sites with like neighbours, and to about 0.03 electron. In our tests an imbalance of under 0.2 electron followed the gradient poorly. In a few test crystals an s electron was worth about −19 mm/s of shift, and a p electron +1.", "The remaining notes are on the crystal's structure and ground state.", "The electrons with a U may settle in several states, and this is the lowest that a search found in this cell.", "The crystal comes out as a metal with its U, which suits insulators: a U favours moments, and an order of charges or orbitals that would open a gap can be missed."]}, "run_times": {"this_property": ["r²SCAN single point (12 atoms, 72 k-points, spin-polarised): 17 s on 4 vCPUs (AMD EPYC).", "r²SCAN single point, 2 runs (12 atoms, 9×9×9 k-mesh, spin-polarised): 29 to 32 s each on 16 vCPUs (AMD EPYC).", "r²SCAN single point with electric field gradients, 2 runs (12 atoms, spin-polarised): 26 s (9×9×9 k-mesh) and 42 s (1,372 k-points) on 16 vCPUs (AMD EPYC).", "Together these used 36 vCPU-minutes."]}}